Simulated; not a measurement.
{"formula": "Mo2NiB2", "space_group": "Immm", "property": "optical response and colour of a metal", "method": {"name": "r²SCAN", "program": "dft", "known_error": "In our tests on 21 metals, its reflectance near 633 nm missed the measured one by 4 percentage points in the median, but by 19 to 28 in copper, TiN and AuAl₂, and in an earlier test by 38 in VN."}, "notes": ["The spectrum is that of independent particles, without local fields or spin–orbit coupling. The free electrons' damping isn't calculated, but taken as 0.1 eV. The transitions between bands are smeared by 0.1 eV, and their lifetimes, which would smooth peaks and dips, are left out.", "A reflectance is a flat surface's at normal incidence, and the colour is that of its mirror reflection in daylight. They and ε are means over polarisations. The film is free-standing and has that mean ε, and the sunlight is AM1.5G. The sphere is far smaller than the wavelength, and a value for a range is a mean over photon energy.", "The lowest plasmon is taken as the first energy at which ε₁ rises through zero with an ε₂ under 2, or under 5 if that zero is sharp."], "values": {"unscreened_plasma_energy_of_free_electrons_eV": 3.4, "least_unscreened_plasma_energy_over_polarisations_eV": 3.29, "polarisation_of_plasmon_and_onset": "none, as they are those of the mean ε", "lowest_plasmon_eV": null, "interband_onset_eV": null, "reflectance_percent": {"450 nm": 52, "550 nm": 56, "633 nm": 56, "650 nm": 57}, "permittivity_at_633_nm": {"ε1": 5.0, "ε2": 28}, "interband_ε2": {"0.5 eV": 74, "0.75 eV": 53, "1 eV": 41, "1.25 eV": 34, "1.5 eV": 28, "2 eV": 27, "3 eV": 20, "5 eV": 12}, "colour_CIELAB": {"L*": 79, "a*": 0, "b*": 3, "C*": 3}, "sunlight_absorbed_by_an_opaque_piece_percent": 42, "daylight_through_a_10_nm_film_percent": 17, "width_of_hyperbolic_range_eV": 0.0, "absorption_of_a_small_sphere_in_water_um2_per_um3": {"400 to 700 nm": 10, "700 to 1350 nm": 4.1}, "mean_interband_ε2_from_800_to_2500_nm": 44}, "structure": {"cell": {"a": 3.178, "b": 4.542, "c": 7.077}, "sites": [["Mo", "4i", 0, 0, 0.3006], ["Ni", "2b", 0, 0.5, 0.5], ["B", "4g", 0, 0.2971, 0]], "relaxed_in": "r²SCAN", "starting_structure": "a measured one from the Crystallography Open Database"}, "ground_state": {"method": "r²SCAN", "program": "dft", "energy_above_hull_meV_per_atom": 0, "magnetic_order": "none"}, "notes_on_the_results": {"notes": ["The free electrons' plasma energy is 3.40 eV (3.3 along a, 3.6 along b and 3.3 along c). The mean ε₁ first rises through zero at 0.82 eV, but with an ε₂ of 51 that is too damped to count as a plasmon. The mean ε has no plasmon up to 24 eV.", "The mean ε₂ of the transitions between bands is already over 1 at 0.3 eV, the lowest energy that is looked at, so no onset is given.", "At 633 nm, depending on the polarisation, it reflects 52% along a, 61% along b and 56% along c, a contrast of 8 points by the unrounded values.", "The absorption of a small sphere of it in water has no strong, clear peak between 0.5 and 5 eV, but rises to 41 μm² per μm³ by 5 eV. The sphere's plasmon needs ε₁ near −3.5 and a small ε₂.", "From 4.17 eV to 5.13 eV, ε₁ is negative for one polarisation and positive for another, and that is the widest of several such stretches. But to count as hyperbolic it has to be larger in size than ε₂ in both, and no such range is 0.05 eV wide. Within that stretch it comes nearest at 4.96 eV, where ε is −5.3 + 13i along a, −2.3 + 12i along b and 0.98 + 13i along c."]}, "run_times": {"this_property": ["r²SCAN single point with independent-particle optics (5 atoms, 1,080 k-points, 33 empty bands): 3.2 min on 4 vCPUs (AMD EPYC)."]}}